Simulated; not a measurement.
{"formula": "Cs3Bi2Br9", "space_group": "P-3m1", "property": "formation and cohesive energy", "units": {"formation energy": "eV per atom", "cohesive energy": "eV per atom"}, "notes": ["The measured volume is a single paper's, mostly at room temperature, and other papers' can differ from it by 1 or 2%.", "These energies are for 0 K, without zero-point motion, and without spin–orbit coupling unless their method names it.", "The starting structure is a measured one from the Crystallography Open Database, with 14 atoms in the primitive cell.", "A method without structure_from relaxed the crystal itself. Its time sums all of its runs on this crystal, with any search of magnetic orders. A method with structure_from starts from that ground state, whose runs its time leaves out, and so does one with relaxed_again_from, which then relaxes the crystal by its own method. Runs on elements and free atoms, which many crystals share, are mostly left out too. Machines differ, so like runs' times can differ severalfold. K-points are counted before symmetry."], "calculated": {"the local density approximation": [{"method": "LDA", "program": "our DFT code", "notes": ["Its PAW files were made for PBE, and in tests two programs' LDA formation energies typically differed by 0.01 eV per atom, and by 0.02 in oxides."], "values": {"formation energy": -1.24}, "volume_above_measured_percent": -9.6, "vCPU_hours": 0.07, "longest_run": "Our DFT code, LDA relaxation (14 atoms, 18 k-points, 7 steps): 11 s on 4 vCPUs (AMD EPYC)"}], "GGAs": [{"method": "AM05", "program": "VASP 6.6.1", "values": {"formation energy": -1.24}, "volume_above_measured_percent": 6.2}, {"method": "BLYP", "program": "our DFT code", "values": {"formation energy": -1.298}, "volume_above_measured_percent": 19.5, "vCPU_hours": 0.082, "longest_run": "Our DFT code, BLYP relaxation (14 atoms, 18 k-points, 8 steps): 15 s on 4 vCPUs (AMD EPYC)"}, {"method": "PBE", "program": "VASP 6.6.1", "values": {"formation energy": -1.272}, "volume_above_measured_percent": 8.5}, {"method": "PBE", "program": "our DFT code", "values": {"formation energy": -1.273}, "volume_above_measured_percent": 8.7, "vCPU_hours": 0.08, "longest_run": "Our DFT code, PBE relaxation (14 atoms, 18 k-points, 8 steps): 15 s on 4 vCPUs (AMD EPYC)"}, {"method": "PBEsol", "program": "our DFT code", "values": {"formation energy": -1.247}, "volume_above_measured_percent": -1.9, "vCPU_hours": 0.082, "longest_run": "Our DFT code, PBEsol single point with band energies (14 atoms, 18 k-points, bands at 45 k-points): 15 s on 4 vCPUs (AMD EPYC)"}, {"method": "PBEsol", "program": "VASP 6.6.1", "values": {"formation energy": -1.246}, "volume_above_measured_percent": -2.1}, {"method": "revPBE", "program": "our DFT code", "values": {"formation energy": -1.272}, "volume_above_measured_percent": 21.3, "vCPU_hours": 0.13, "longest_run": "Our DFT code, revPBE relaxation (14 atoms, 18 k-points, 10 steps): 22 s on 4 vCPUs (AMD EPYC)"}, {"method": "RPBE", "program": "our DFT code", "values": {"formation energy": -1.276}, "volume_above_measured_percent": 23.0, "vCPU_hours": 0.099, "longest_run": "Our DFT code, RPBE single point with band energies (14 atoms, 18 k-points, bands at 35 k-points): 19 s on 4 vCPUs (AMD EPYC)"}], "GGAs with dispersion forces": [{"method": "BEEF-vdW", "program": "VASP 6.6.1", "values": {"formation energy": -1.333}, "volume_above_measured_percent": 11.4}, {"method": "optB86b-vdW", "program": "VASP 6.6.1", "values": {"formation energy": -1.294}, "volume_above_measured_percent": -2.0}, {"method": "optB88-vdW", "program": "VASP 6.6.1", "values": {"formation energy": -1.316}, "volume_above_measured_percent": -1.1}, {"method": "PBE+D3", "program": "our DFT code", "values": {"formation energy": -1.28}, "volume_above_measured_percent": 0.2, "vCPU_hours": 0.077, "longest_run": "Our DFT code, PBE+D3 single point (14 atoms, 18 k-points, spin-polarised): 13 s on 4 vCPUs (AMD EPYC)"}, {"method": "rev-vdW-DF2", "program": "VASP 6.6.1", "values": {"formation energy": -1.282}, "volume_above_measured_percent": -1.4}, {"method": "revPBE+D3", "program": "our DFT code", "values": {"formation energy": -1.286}, "volume_above_measured_percent": 2.3, "vCPU_hours": 0.099, "longest_run": "Our DFT code, revPBE+D3 relaxation (14 atoms, 18 k-points, 7 steps): 18 s on 4 vCPUs (AMD EPYC)"}, {"method": "rVV10", "program": "VASP 6.6.1", "values": {"formation energy": -1.269}, "volume_above_measured_percent": -1.1}, {"method": "vdW-DF-cx", "program": "VASP 6.6.1", "values": {"formation energy": -1.285}, "volume_above_measured_percent": -1.8}, {"method": "vdW-DF2", "program": "VASP 6.6.1", "values": {"formation energy": -1.325}, "volume_above_measured_percent": 7.8}, {"method": "vdW-DF3-opt2", "program": "VASP 6.6.1", "values": {"formation energy": -1.276}, "volume_above_measured_percent": -3.1}], "meta-GGAs": [{"method": "LAK", "program": "VASP 6.6.1", "values": {"formation energy": -1.398}, "volume_above_measured_percent": 2.0}, {"method": "MS2", "program": "VASP 6.6.1", "values": {"formation energy": -1.31}, "volume_above_measured_percent": 2.6}, {"method": "revTPSS", "program": "VASP 6.6.1", "notes": ["In our tests this functional took one or more elements, which it isn't run on, to energies that seem too low by over 0.1 eV per atom. A compound could do the same."], "values": {"formation energy": -1.323}, "volume_above_measured_percent": 5.7}, {"method": "r²SCAN", "program": "our DFT code", "values": {"formation energy": -1.428, "cohesive energy": 2.76}, "volume_above_measured_percent": 2.4, "vCPU_hours": 0.22, "longest_run": "Our DFT code, r²SCAN single point with band energies (14 atoms, 18 k-points, bands at 50 k-points): 25 s on 16 vCPUs (AMD EPYC)"}, {"method": "r²SCAN", "program": "VASP 6.6.1", "values": {"formation energy": -1.429, "cohesive energy": 2.75}, "volume_above_measured_percent": 2.3}, {"method": "r²SCAN", "program": "ABINIT 10.8.3", "values": {"formation energy": -1.427}, "volume_above_measured_percent": 2.5}, {"method": "r²SCAN+D3", "program": "our DFT code", "values": {"formation energy": -1.428}, "volume_above_measured_percent": -1.0, "vCPU_hours": 0.18, "longest_run": "Our DFT code, r²SCAN+D3 single point (14 atoms, 18 k-points, spin-polarised): 22 s on 4 vCPUs (AMD EPYC)"}, {"method": "r²SCAN+D4", "program": "our DFT code", "values": {"formation energy": -1.418}, "volume_above_measured_percent": 0.0, "vCPU_hours": 0.14, "longest_run": "Our DFT code, r²SCAN+D4 single point (14 atoms, 18 k-points, spin-polarised): 21 s on 4 vCPUs (AMD EPYC)"}, {"method": "r²SCAN+rVV10", "program": "our DFT code", "values": {"formation energy": -1.423, "cohesive energy": 2.91}, "volume_above_measured_percent": -2.6, "vCPU_hours": 0.19, "longest_run": "Our DFT code, r²SCAN+rVV10 relaxation (14 atoms, 18 k-points, 8 steps): 33 s on 4 vCPUs (AMD EPYC)"}, {"method": "r²SCAN-L", "program": "VASP 6.6.1", "notes": ["In our tests this functional took one or more elements, which it isn't run on, to energies that seem too low by over 0.1 eV per atom. A compound could do the same."], "values": {"formation energy": -1.383}, "volume_above_measured_percent": 1.1}, {"method": "SCAN", "program": "VASP 6.6.1", "values": {"formation energy": -1.358}, "volume_above_measured_percent": 0.5}, {"method": "r²SCAN+rVV10, corrected for spin–orbit coupling", "program": "our DFT code", "structure_from": "r²SCAN+rVV10", "spin_orbit_shift_from": {"formation energy": "r²SCAN+rVV10+SOC in our DFT code"}, "values": {"formation energy": -1.372}, "vCPU_hours": 0.13, "longest_run": "Our DFT code, r²SCAN+rVV10+SOC single point with band energies (14 atoms, 18 k-points, with a search for the band edges over many further k-points): 16 s on 16 vCPUs (AMD EPYC)"}, {"method": "r²SCAN, corrected for spin–orbit coupling", "program": "our DFT code", "structure_from": "r²SCAN", "spin_orbit_shift_from": {"formation energy": "r²SCAN+SOC in our DFT code"}, "values": {"formation energy": -1.376}, "vCPU_hours": 0.11, "longest_run": "Our DFT code, r²SCAN+SOC single point with band energies (14 atoms, 18 k-points, with a search for the band edges over many further k-points): 13 s on 16 vCPUs (AMD EPYC)"}], "hybrid functionals": [{"method": "B3LYP", "program": "our DFT code", "values": {"formation energy": -1.385}, "volume_above_measured_percent": 14.4, "vCPU_hours": 0.78, "longest_run": "Our DFT code, B3LYP relaxation (14 atoms, 18 k-points, 7 steps): 2.1 min on 16 vCPUs (AMD EPYC)"}, {"method": "HSE06", "program": "our DFT code", "values": {"formation energy": -1.357}, "volume_above_measured_percent": 6.3, "vCPU_hours": 1.1, "longest_run": "Our DFT code, HSE06 relaxation (14 atoms, 18 k-points, 7 steps): 3.3 min on 16 vCPUs (Intel Xeon)"}, {"method": "HSE06", "program": "VASP 6.6.1", "values": {"formation energy": -1.359}, "volume_above_measured_percent": 6.0}, {"method": "HSE06+D3", "program": "our DFT code", "values": {"formation energy": -1.382}, "volume_above_measured_percent": -3.8, "vCPU_hours": 0.54, "longest_run": "Our DFT code, HSE06+D3 relaxation (14 atoms, 18 k-points, 5 steps): 67 s on 16 vCPUs (Intel Xeon)"}, {"method": "HSEsol", "program": "our DFT code", "values": {"formation energy": -1.35}, "volume_above_measured_percent": -1.4, "vCPU_hours": 1.4, "longest_run": "Our DFT code, HSEsol relaxation (14 atoms, 18 k-points, 6 steps): 3.2 min on 16 vCPUs (AMD EPYC)"}, {"method": "PBE0", "program": "our DFT code", "values": {"formation energy": -1.369}, "volume_above_measured_percent": 6.2, "vCPU_hours": 0.68, "longest_run": "Our DFT code, PBE0 relaxation (14 atoms, 18 k-points, 7 steps): 1.8 min on 16 vCPUs (Intel Xeon)"}, {"method": "r²SCAN0", "program": "our DFT code", "values": {"formation energy": -1.458}, "volume_above_measured_percent": 1.7, "vCPU_hours": 0.53, "longest_run": "Our DFT code, r²SCAN0 relaxation (14 atoms, 18 k-points, 5 steps): 58 s on 16 vCPUs (AMD EPYC)"}, {"method": "r²SCANh", "program": "our DFT code", "values": {"formation energy": -1.444}, "volume_above_measured_percent": 2.1, "vCPU_hours": 0.73, "longest_run": "Our DFT code, r²SCANh relaxation (14 atoms, 18 k-points, 5 steps): 90 s on 16 vCPUs (AMD EPYC)"}, {"method": "HSE06, corrected for spin–orbit coupling", "program": "our DFT code", "structure_from": "HSE06", "spin_orbit_shift_from": {"formation energy": "r²SCAN+SOC in our DFT code"}, "values": {"formation energy": -1.304}, "vCPU_hours": 0.64, "longest_run": "Our DFT code, HSE06+SOC single point with band energies (14 atoms, 9 k-points, bands at 1 k-point): 55 s on 32 vCPUs (AMD EPYC)"}]}, "without_a_value": [{"methods": ["OFR2 in VASP"], "why": "Our set-up doesn't run it."}]}